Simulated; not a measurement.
{"material": "amorphous Hf₉₁Sc₉ oxynitride with 29% N", "family": "amorphous high-κ oxides", "design": {"base": "Hf", "second": "Sc", "second_percent": 9, "third": null, "third_percent": 0, "fourth": null, "fourth_percent": 0, "nitrogen": 29}, "nominal_atomic_percent": {"Hf": 33.61, "N": 18.29, "O": 44.78, "Sc": 3.32}, "method": "One cell of this glass, which learned potentials quenched from the melt and DFT then relaxed. One cell's values scatter about the glass's. Springs kept the hot anions from pairing. So fast a quench leaves more disorder than a real glass has, and the composition may really crystallise or unmix. VASP then calculated the cells in r²SCAN+rVV10 at one k-point, without spin. A learned potential proposes how the ions follow a strain or a field, and directions in which it slides are pinned. That can leave one cell's modulus a fifth too high. The moduli are Voigt's averages, an upper bound. Neighbours are counted within 1.32 times the cation's usual distance to its three nearest anions, and their means are over the cations. The mean bond length averages each kind of bond's median. The formation energy is from the elements' crystals and molecules, with no correction. The electrons' responses are plain r²SCAN's. The spectrum is of independent electrons on a finer mesh, with the empty bands raised by HSE06's shift. Tauc's line is fitted where α is 30,000 to 200,000 per cm, and no gap is given where it ends well below the cells' lowest transitions. The index is at 633 nm, from ε∞ in a finite field, with that spectrum's dispersion.", "check_against_measurements": {"summary": "Against measurements on dense films and bulk glasses of oxides and oxynitrides, this method's mean error, and its root-mean-square error in a change, were: density 1% low and 5% (45 cases); Young's modulus 18% low and 21% (29 cases); index 1% high and 3% (34 cases); dielectric constant κ 3% low and 37% (76 cases); Tauc gap 13% low and 23% (31 cases, and 1 with no value). Over amorphous materials of all sorts, they were 1% high and 2% for 50 bond lengths, and 1% high and 13% for 53 coordination numbers. No formation energy or thermal conductivity was compared.", "properties": {"density": {"bar": "met", "least_change_taken_as_resolved": "12%"}, "Young's modulus": {"bar": "missed, with an error in a change of 21% (23% among films), against a bar of 11% and 64% for predicting no change", "least_change_taken_as_resolved": "26%"}, "refractive index": {"bar": "missed, with an error in a change of 4.1% among films, against a bar of 3.5% and 19% for predicting no change", "least_change_taken_as_resolved": "7%"}, "dielectric constant κ": {"bar": "missed, with an error in a change of 37% (45% among films), against a bar of 15% and 90% for predicting no change", "least_change_taken_as_resolved": "57%"}, "Tauc gap": {"bar": "missed, with an error in a change of 23%, against a bar of 9% and 39% for predicting no change", "least_change_taken_as_resolved": "26%"}, "mean bond length": {"bar": "missed, with an error in a change of 2.7% among films, against a bar of 2% and 22% for predicting no change", "least_change_taken_as_resolved": "4%"}, "mean coordination number": {"bar": "missed, with an error in a change of 13% (15% among films), against a bar of 10% and 69% for predicting no change", "least_change_taken_as_resolved": "17%"}}}, "atoms_in_the_cell": {"Hf": 33, "N": 18, "O": 45, "Sc": 4}, "density_g_per_cm3": 9.679, "youngs_modulus_gpa": 194.698, "mean_coordination": 6.243, "mean_bond_length_angstrom": 2.142, "formation_energy_ev_per_atom": -3.146, "static_dielectric_constant": 25.477, "refractive_index": 2.37, "tauc_gap_ev": 3.78, "bulk_modulus_gpa": 176.32, "shear_modulus_gpa": 73.976, "electronic_dielectric_constant": 5.336, "hse06_gap_between_levels_at_gamma_ev": 3.568, "failures": [], "structure_from_the_learned_potential": {"cubic_cell_side_angstrom": 10.662, "positions_angstrom": {"Hf": [[2.948, 3.137, 7.767], [8.442, 6.693, 7.722], [9.055, 7.177, 0.427], [4.856, 10.567, 2.079], [5.057, 1.13, 4.948], [6.053, 4.779, 8.887], [10.165, 4.576, 9.007], [3.12, 5.155, 10.591], [5.746, 4.248, 5.675], [0.053, 5.149, 2.333], [1.9, 0.455, 3.567], [4.061, 8.506, 4.474], [0.536, 3.112, 5.82], [9.826, 9.83, 6.075], [3.922, 7.162, 7.622], [10.15, 7.805, 3.56], [7.639, 4.798, 1.896], [10.528, 1.25, 8.561], [5.735, 1.117, 8.359], [10.336, 10.209, 1.15], [3.105, 3.531, 3.22], [3.136, 10.551, 9.986], [2.338, 8.183, 1.682], [1.117, 2.688, 0.424], [1.058, 8.181, 9.185], [7.165, 8.463, 2.852], [5.828, 7.96, 10.563], [5.377, 2.867, 0.772], [1.176, 6.29, 6.018], [8.338, 2.084, 3.54], [5.049, 5.992, 2.891], [8.252, 9.569, 9.0], [2.243, 10.59, 6.994]], "N": [[5.872, 10.079, 3.917], [7.65, 7.606, 9.613], [1.875, 4.382, 6.479], [4.037, 1.707, 3.158], [1.698, 4.008, 9.496], [3.734, 0.98, 8.288], [8.771, 6.371, 2.877], [6.946, 2.582, 2.025], [4.785, 6.473, 9.505], [0.412, 9.869, 7.878], [8.343, 8.679, 7.137], [3.236, 9.704, 2.888], [6.507, 6.827, 1.517], [1.425, 1.804, 7.178], [1.738, 4.147, 1.693], [0.258, 5.67, 4.259], [3.417, 7.09, 2.969], [4.322, 4.46, 1.599]], "O": [[6.809, 4.844, 3.825], [1.897, 6.793, 7.952], [0.448, 7.097, 1.759], [9.965, 2.837, 10.232], [9.265, 0.422, 10.176], [4.245, 4.721, 4.376], [4.3, 2.693, 6.132], [4.414, 3.636, 9.48], [9.414, 5.177, 0.513], [10.206, 6.642, 9.215], [5.118, 8.38, 6.564], [2.244, 6.949, 10.628], [0.106, 8.081, 5.493], [6.494, 3.116, 7.525], [9.007, 8.756, 1.854], [4.737, 5.264, 7.171], [4.089, 9.087, 0.486], [8.77, 0.588, 7.695], [2.908, 7.39, 5.719], [9.048, 0.847, 2.095], [6.275, 9.947, 9.153], [1.059, 1.104, 1.796], [9.982, 5.678, 6.877], [0.699, 9.391, 2.819], [1.479, 1.125, 9.869], [4.234, 1.141, 0.492], [6.328, 0.443, 6.552], [8.909, 0.782, 5.089], [6.482, 9.556, 1.294], [6.64, 1.857, 10.003], [9.94, 8.802, 10.223], [8.489, 8.803, 4.453], [9.833, 2.999, 7.618], [3.503, 10.464, 5.406], [7.294, 5.711, 6.307], [5.866, 7.494, 4.19], [0.941, 10.61, 5.266], [8.137, 4.935, 8.761], [1.533, 2.493, 4.168], [9.32, 3.611, 2.55], [1.515, 9.483, 0.163], [2.952, 9.061, 8.487], [6.685, 4.381, 0.117], [6.691, 2.45, 4.897], [9.141, 3.354, 5.135]], "Sc": [[8.092, 2.112, 6.531], [8.272, 1.942, 0.469], [8.729, 5.32, 4.822], [6.759, 9.186, 5.816]]}}, "structure_relaxed_by_dft": {"cubic_cell_side_angstrom": 10.651, "positions_angstrom": {"Hf": [[2.955, 3.154, 7.746], [8.421, 6.693, 7.741], [9.066, 7.182, 0.45], [4.862, 10.533, 2.064], [5.067, 1.124, 4.939], [6.052, 4.746, 8.877], [10.165, 4.564, 8.975], [3.134, 5.166, 10.57], [5.742, 4.238, 5.674], [0.071, 5.151, 2.305], [1.912, 0.439, 3.566], [4.058, 8.494, 4.47], [0.52, 3.059, 5.81], [9.809, 9.821, 6.076], [3.89, 7.147, 7.611], [10.152, 7.818, 3.561], [7.619, 4.813, 1.882], [10.526, 1.244, 8.556], [5.721, 1.125, 8.349], [10.334, 10.211, 1.149], [3.104, 3.506, 3.253], [3.145, 10.519, 9.961], [2.328, 8.177, 1.67], [1.159, 2.672, 0.414], [1.044, 8.17, 9.179], [7.177, 8.409, 2.862], [5.812, 7.928, 10.56], [5.352, 2.85, 0.784], [1.163, 6.286, 6.005], [8.338, 2.113, 3.535], [5.023, 5.97, 2.905], [8.227, 9.574, 9.019], [2.253, 10.56, 6.976]], "N": [[5.871, 10.044, 3.921], [7.647, 7.611, 9.618], [1.849, 4.358, 6.432], [4.058, 1.7, 3.122], [1.717, 4.021, 9.471], [3.724, 0.966, 8.248], [8.731, 6.426, 2.858], [6.957, 2.605, 2.024], [4.772, 6.436, 9.494], [0.421, 9.862, 7.878], [8.326, 8.676, 7.155], [3.25, 9.678, 2.869], [6.476, 6.788, 1.52], [1.434, 1.796, 7.165], [1.75, 4.148, 1.689], [0.227, 5.724, 4.23], [3.381, 7.069, 2.984], [4.308, 4.438, 1.618]], "O": [[6.813, 4.85, 3.841], [1.866, 6.77, 7.939], [0.424, 7.106, 1.715], [10.005, 2.835, 10.21], [9.265, 0.436, 10.172], [4.249, 4.712, 4.385], [4.295, 2.68, 6.097], [4.416, 3.613, 9.489], [9.379, 5.168, 0.533], [10.176, 6.632, 9.218], [5.097, 8.358, 6.557], [2.25, 6.957, 10.6], [0.109, 8.081, 5.507], [6.477, 3.099, 7.511], [9.002, 8.79, 1.862], [4.681, 5.216, 7.179], [4.086, 9.059, 0.479], [8.751, 0.592, 7.701], [2.889, 7.393, 5.721], [9.078, 0.903, 2.085], [6.247, 9.959, 9.156], [1.096, 1.094, 1.776], [9.953, 5.686, 6.86], [0.72, 9.382, 2.816], [1.506, 1.115, 9.831], [4.236, 1.121, 0.467], [6.32, 0.439, 6.542], [8.911, 0.8, 5.096], [6.481, 9.498, 1.302], [6.648, 1.872, 9.999], [9.926, 8.807, 10.214], [8.494, 8.801, 4.468], [9.826, 2.987, 7.602], [3.482, 10.473, 5.355], [7.25, 5.711, 6.346], [5.845, 7.464, 4.19], [0.927, 10.604, 5.257], [8.141, 4.91, 8.767], [1.518, 2.472, 4.136], [9.311, 3.659, 2.588], [1.515, 9.483, 0.164], [2.953, 9.03, 8.465], [6.655, 4.377, 0.122], [6.69, 2.449, 4.888], [9.125, 3.375, 5.141]], "Sc": [[8.086, 2.104, 6.528], [8.281, 1.976, 0.46], [8.718, 5.34, 4.822], [6.747, 9.162, 5.824]]}}, "run_times": ["melt and quench on the learned potential PET-MAD-S 1.6 (with VASP's single points, to correct its pressure), 6 runs (100 to 103 atoms): 7,087 to 12,135 s each on 4 vCPUs (AMD EPYC).", "r²SCAN+rVV10 relaxation in VASP, 6 runs (100 to 103 atoms): 313 to 2,900 s each on 16 vCPUs (AMD EPYC, Intel Xeon).", "r²SCAN response to a field in VASP, 4 runs (100 to 103 atoms): 1,520 to 2,708 s each on 16 vCPUs (AMD EPYC).", "r²SCAN+rVV10 force constants in VASP, 4 runs (100 to 103 atoms): 795 to 1,252 s each on 16 vCPUs (AMD EPYC, Intel Xeon).", "r²SCAN+rVV10 elastic constants in VASP, 6 runs (100 to 103 atoms): 1,002 to 2,266 s each on 16 vCPUs (AMD EPYC).", "HSE06 levels in VASP, 4 runs (100 to 103 atoms): 208 to 375 s each on 16 vCPUs (AMD EPYC, Intel Xeon).", "r²SCAN optical spectrum in VASP, 4 runs (100 to 103 atoms): 626 to 718 s each on 16 vCPUs (AMD EPYC, Intel Xeon)."]}